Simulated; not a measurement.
{"formula": "Yb(OH)2Cl", "space_group": "Pnma", "property": "Bader charges", "method": {"name": "r²SCAN+rVV10, with Bader's analysis of the density", "program": "our DFT code", "known_error": "In our tests on over 100 crystals, our DFT code's and VASP's mean charges of an element differed by 0.01 e in the median, and by about 0.3 e at most, in perchlorates, where our DFT code's match a calculation with all the electrons."}, "notes": ["A Bader charge is not an oxidation state: in a salt it's usually smaller, and in an alloy it also counts how the atoms share the space.", "Our own script averages the atoms' charges, and gives any maximum of the density on a bond between two like atoms of a non-metal or metalloid to those atoms.", "The values leave out spin–orbit coupling.", "The remaining notes are on the crystal's structure and ground state.", "r²SCAN binds trivalent Yb too weakly, by about 0.6 eV for each Yb atom beyond its usual error, and divalent YbCl₂ by 0.4, in our tests against measurement. It also puts Yb's filled 4f levels too high, which narrows the gap of a compound of divalent Yb or closes it.", "Beside the open 4f shell of trivalent Ce, Eu or Yb, the gap in r²SCAN+rVV10 usually opens at the 4f levels, and was 4 to 8 times too narrow in our tests on five oxides.", "r²SCAN+rVV10 can choose the wrong magnetic order, or give one to a crystal that really has none."], "caution": "The crystal's structure or ground state is in some doubt; see the notes after the results.", "structure": {"cell": {"a": 12.559, "b": 3.53, "c": 6.111}, "sites": [["Yb", "4c", 0.0546, 0.25, 0.2485], ["O", "4c", 0.0453, 0.25, 0.6322], ["O", "4c", 0.4185, 0.25, 0.4986], ["H", "4c", 0.1165, 0.25, 0.6937], ["H", "4c", 0.3453, 0.25, 0.4484], ["Cl", "4c", 0.2869, 0.25, 0.8946]], "relaxed_in": "r²SCAN+rVV10", "starting_structure": "a measured one from the Crystallography Open Database"}, "values": {"mean_charges_e": {"Yb": 2.21, "O": -1.32, "H": 0.59, "Cl": -0.77}, "mean_basin_volumes_Å3": {"Yb": 12.2, "O": 12.8, "H": 2.0, "Cl": 25.9}}, "ground_state": {"method": "r²SCAN+rVV10", "program": "our DFT code", "energy_above_hull_meV_per_atom": 0, "magnetic_order": "antiferromagnetic", "kind_of_order_is_decided_in_this_method": false}, "notes_on_the_results": {"notes": ["The remaining notes are on the crystal's structure and ground state.", "The magnetic order is undecided, since the lowest states are too close to rank with confidence.", "The gap depends on the order: in r²SCAN+rVV10 and on the same k-points, another state, with a net moment of 0.5 μB per formula unit, has a gap that is 0.07 eV narrower."]}, "run_times": {"this_property": ["Our DFT code, r²SCAN+rVV10 single point with Bader charges (24 atoms, 162 k-points, spin-polarised): 95 s on 16 vCPUs (AMD EPYC)."]}}